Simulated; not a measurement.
{"formula": "HfNbSb", "space_group": "Pnma", "property": "plasma frequency and Fermi velocity", "method": {"name": "r²SCAN", "program": "The DFT code and BoltzTraP2 26.3.1", "known_error": "In our tests on 28 metals, its plasma frequencies missed the measured ones by 13% in the median and were mostly too high, most of all in the magnets Fe and FeSn, at 1.7 and 2.6 times the measured."}, "notes": ["BoltzTraP2 interpolated the bands from 1001 irreducible k-points. The sums over the Fermi surface are at 300 K, without spin–orbit coupling. The plasma frequency is Drude's, unscreened. All electrons are taken to have one mean free path λ, which isn't calculated. Correlations that make electrons heavier are left out."], "structure": {"cell": {"a": 7.328, "b": 3.764, "c": 8.945}, "sites": [["Hf", "4c", 0.0586, 0.25, 0.1667], ["Nb", "4c", 0.1285, 0.25, 0.5624], ["Sb", "4c", 0.2425, 0.25, 0.8612]], "relaxed_in": "r²SCAN", "starting_structure": "a calculated one from the Alexandria database"}, "values": {"plasma_frequency_eV": 3.08, "rms_fermi_velocity_1e5_m_per_s": 4.02, "resistivity_times_mean_free_path_1e-16_ohm_m2": 22.6, "lowest_plasma_frequency_eV": 2.61, "highest_plasma_frequency_eV": 3.38, "resistivity_times_mean_free_path_along_best_axis_1e-16_ohm_m2": 18.9, "resistivity_times_mean_free_path_along_worst_axis_1e-16_ohm_m2": 29.4}, "ground_state": {"method": "r²SCAN", "program": "dft", "energy_above_hull_meV_per_atom": 0, "magnetic_order": "none"}, "notes_on_the_results": {"notes": ["The plasma frequency is 3.38 eV along a, 3.20 along c and 2.61 along b, with a root mean square of 3.08. On their own k-mesh, these sums have 0.46 states per eV and atom at the Fermi level.", "The resistivity times λ is 18.9 × 10⁻¹⁶ Ω m² along a, 21.7 along c and 29.4 along b, with a harmonic mean of 22.6."]}, "run_times": {"this_property": ["r²SCAN single point with band energies, 7 runs (12 atoms, 192 k-points): from 12 s (bands at 66 k-points) to 46 s (bands at 1,001 k-points) on 16 vCPUs (AMD EPYC), summing to 2.9 min.", "BoltzTraP2, band interpolation and Boltzmann transport, 4 runs (12 atoms, 7 bands): from 2 s (66 irreducible k-points) to 7 s (1,001 irreducible k-points) on 4 vCPUs (Intel Xeon), summing to 15 s.", "Together these used 47 vCPU-minutes."]}}